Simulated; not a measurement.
{"formula": "Na2HfSi2O7", "space_group": "P-1", "property": "point defect", "of": {"defect": "Al on Si's site", "site": ["Si", "2i", 0.2737, 0.8516, 0.8549]}, "method": {"name": "r²SCAN supercell at one k-point, searched from several starting structures in PBEsol, corrected for its size, and set against HSE06's band edges", "program": "VASP 6.6.1, with our DFT code for the band edges and the permittivity, and pydefect 0.10.1 for the correction", "known_error": "Twenty-four acceptors' levels were 0.26 eV from measured ones on average, and mostly too deep, and localised holes were up to 0.8 eV too deep; formation energies were 0.5 eV off for Schottky and Frenkel pairs, nearly all in halides, and a like calculation of neutral oxygen vacancies was 0.8 eV off."}, "notes": ["The remaining notes are on the crystal's structure and ground state.", "The gap in r²SCAN is typically 20 to 30% too narrow, by our tests."], "caution": "Some of these results are doubtful; see the notes after them.", "structure": {"cell": {"a": 5.43, "b": 6.558, "c": 8.839, "alpha": 70.98, "beta": 87.72, "gamma": 86.04}, "sites": [["Na", "2i", 0.2399, 0.3875, 0.1057], ["Na", "2i", 0.2604, 0.1539, 0.5072], ["Hf", "2i", 0.2783, 0.7925, 0.2725], ["Si", "2i", 0.1867, 0.5606, 0.6643], ["Si", "2i", 0.2737, 0.8516, 0.8549], ["O", "2i", 0.0363, 0.0092, 0.7863], ["O", "2i", 0.0978, 0.5062, 0.326], ["O", "2i", 0.2196, 0.6139, 0.8348], ["O", "2i", 0.2167, 0.7804, 0.5138], ["O", "2i", 0.3218, 0.7849, 0.0438], ["O", "2i", 0.3879, 0.3713, 0.6627], ["O", "2i", 0.4738, 0.0701, 0.2463]], "relaxed_in": "r²SCAN", "starting_structure": "a calculated one from the Materials Cloud three-dimensional crystals database, as copied in the data set Massive Atomic Diversity"}, "values": {"host_band_gap_eV": 6.48, "stable_charges": null, "transition_levels": [{"charges": "+2/+1", "above_valence_band_eV": null, "below_conduction_band_eV": null}, {"charges": "+1/0", "above_valence_band_eV": null, "below_conduction_band_eV": null}, {"charges": "0/-1", "above_valence_band_eV": 1.76, "below_conduction_band_eV": 4.71, "kind": "hole localised at the defect"}], "formation_energy_with_fermi_level_at_valence_band_top_eV": {"+2": 1.21, "+1": null, "0": 1.57, "-1": 3.34}, "formation_energy_with_fermi_level_in_mid_gap_eV": 0.1, "growth_for_these_energies": {"favours_the_defect": "most", "chemical_potentials_from_elements_at_0_K_eV": {"Al": -6.71, "Si": -7.22}, "in_equilibrium_with": ["O₂ gas at 1000 K and 1 bar", "solid Na₄Hf₂Si₃O₁₂ from the Materials Project", "solid HfO₂ from the Materials Project", "solid NaAlSiO₄ from the Materials Project"]}, "unpaired_electrons": {"+2": 1, "+1": 0, "0": 1, "-1": 0}, "capture_of_a_carrier": {"charge_before": 0, "captures": "electron", "zero_phonon_line_eV": 4.71, "relaxation_energy_eV": 1.7, "mean_phonon_energy_meV": 58, "huang_rhys_factor": 29.2, "classical_barrier_to_nonradiative_capture_eV": 1.33, "emission_peak_if_radiative_eV": 3.01, "emission_width_at_300_K_eV": 0.82}}, "ground_state": {"method": "r²SCAN", "program": "our DFT code", "energy_above_hull_meV_per_atom": 0, "magnetic_order": "none"}, "notes_on_the_results": {"notes": ["Charges from +3 to −1 were calculated, in a supercell of 96 atoms whose images lie 10.6 Å apart. There, at one mean-value k-point, away from Γ, VASP relaxed 15 defect structures with PBEsol, and then, with r²SCAN, the best at each charge that the defect held. A relaxation stops, often at its first step in the second functional, once it is predicted to gain under 4 meV more in the first or 8 meV in the second, and that gain is counted. One that runs out of steps may have up to 50 meV left. The size correction (after Kumagai and Oba) uses a static permittivity of 8.0 to 12.0 by axis. Of two sites it is on the one that is lowest at a charge of −1, by 0.04 eV in PBEsol. Its other charges were started only there, and on another site its levels may differ.", "Aligned by the mean electrostatic potential, HSE06's valence-band top lies 0.79 eV below r²SCAN's, and its conduction-band bottom 0.27 eV above r²SCAN's, whose gap is 5.41 eV with the supercell's settings. These values leave out spin–orbit coupling, which hardly changes the ground state's gap. Unless it is said below, a deep level stays put while those edges move, so its depth changes by that edge's shift.", "The charges' crossing (+2/−1) lies 0.71 eV above the valence-band top. At the level (0/−1) the hole is localised on a single O (one with 1 Al, 1 Hf and 1 Na neighbours). Its energy is taken from the orbital that it empties, in the distorted cell with that orbital filled, since r²SCAN would spread it out, and moves with the valence-band top from r²SCAN to HSE06.", "At a charge of −1, it has 4 O at 1.71 to 1.78 Å, where Si had 4 O at 1.60 to 1.67 Å. At a charge of +2, with one unpaired electron and 91% of the atoms' spin on two O, it has 5 O at 1.70 to 2.02 Å, where Si had 4 O at 1.60 to 1.67 Å, and lies 1.1 Å off the site, and one O atom has moved 1.8 Å off its site, and two O have formed a bond of 1.37 Å. At a charge of 0 the defect has the localised hole. 82% of its orbital is on one O. The O's bond to Al, of 1.71 Å, lengthens by 0.07 Å, its bond to Hf, of 1.96 Å, lengthens by 0.23 Å, and its bond to Na, of 2.51 Å, lengthens by 0.02 Å.", "At a charge of 0 the defect can capture an electron from the conduction-band bottom, which frees 4.71 eV. The atoms then move, by 4.0 amu^½ Å in mass-weighted distance, and give 1.70 eV to phonons, so the emission peaks at 3.01 eV. Of that relaxation, 0.47 eV is the correction for the cell's size, mostly for the ions' polarisation beyond it. The motion and its forces are only those within the cell. By the forces that set off that motion, the phonons' mean energy is 58 meV, and so the Huang–Rhys factor is 29. That makes the band 0.74 eV wide at half its height in the cold, and 0.82 eV at 300 K. The two states' parabolas cross 1.3 eV up, which is the classical barrier to capture without light. Any error in HSE06's gap passes into these energies. Stiff modes rule the phonons' mean energy, so the Huang–Rhys factor is a lower bound. The electron is taken from its band's edge, though by this method it first traps itself in this crystal, by perhaps 0.18 eV, which would lower the zero-phonon line by as much. In our tests in GaN, this method's emission peaks were 0.15 to 0.9 eV too low.", "The closed shell at a charge of +1 came out unstable beside a stable open one, from whose structure it wasn't started. So a lower form or spin of it may have been missed, and its energy and levels aren't settled. By this method a hole also traps itself in the perfect crystal, by 1.02 eV, so no more than the rest of its depth binds it to the defect.", "These numbers aren't settled, and are only for information. The charges that came out stable are +2, 0 and −1. With the Fermi level at the valence-band top, the formation energy came out at 2.41 eV at a charge of +1. Counted from the valence-band top, the runs put the level (+2/0) at 0.18 eV.", "O₂ is taken as no richer than at 1000 K and 1 bar, and all else is at 0 K. With the Fermi level less than 3.14 eV below the conduction-band bottom its energy is below zero, so it would form until it had pushed the Fermi level back.", "Its structure at a charge of +1 isn't described here, and may differ by bonds that are broken or made. Only the nearest neighbours are listed, so longer bonds may be left out. HSE06 often makes so wide a gap too narrow, by a few tenths of an eV or, in the widest, by over 2 eV, so levels may lie further from one edge or both than is given, and one just inside the true gap may be missed. The edges' error also passes into the formation energies of charged states, and of those with a shallow or localised carrier."]}, "run_times": {"this_property": ["Our DFT code, r²SCAN single point (24 atoms, 45 k-points): 7 s on 16 vCPUs (AMD EPYC).", "Our DFT code, HSE06 single point (24 atoms, 18 k-points): 53 s on 16 vCPUs (AMD EPYC).", "Our DFT code, r²SCAN single point with band energies (24 atoms, 72 k-points, bands at 4 k-points): 9 s on 16 vCPUs (AMD EPYC).", "Our DFT code, r²SCAN DFPT Γ-point phonons, permittivity and Born charges with their ground state (24 atoms, 45 k-points, further k-points of its own for the field's response): 70 s on 16 vCPUs (AMD EPYC).", "pydefect, finite-size charge corrections, 23 runs: 2 to 4 s each on 4 vCPUs, summing to 53 s.", "Its runs, timed or not, include those on the perfect crystal, and any on an element, but not those behind its hull of competing phases."]}}